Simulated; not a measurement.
{"formula": "KBa3RuO6", "space_group": "R-3c", "property": "band gap", "method": {"name": "HSE06, without phonons or spin–orbit coupling", "program": "dft", "known_error": "In our one test on a magnet of a 4d or 5d metal HSE06's gap was about 2 eV wider than the measured one, and in 44 magnetic insulators of 3d metals it missed by 0.7 eV on average."}, "notes": ["Excitations within a partly filled d shell can absorb light far below this gap.", "Coordinates of k are in the reciprocal axes of the conventional cell.", "The remaining notes are on the crystal's structure and ground state.", "r²SCAN can choose the wrong magnetic order, or give one to a crystal that really has none."], "caution": "The crystal's structure or ground state is in some doubt; see the notes after the results.", "values": {"band_gap_eV": 2.88, "gap_type": "indirect, but nearly direct", "valence_top_at": "zone-boundary point k = (0, 0, 1.5)", "conduction_bottom_at": "Γ", "least_direct_gap_eV": 2.9, "least_direct_gap_at": "zone-boundary point k = (0, 0, 1.5)"}, "structure": {"cell": {"a": 10.072, "c": 12.684}, "sites": [["K", "6a", 0, 0, 0.25], ["Ba", "18e", 0.3596, 0, 0.25], ["Ru", "6b", 0, 0, 0], ["O", "36f", 0.0186, 0.171, 0.4101]], "relaxed_in": "r²SCAN", "starting_structure": "a guess, made by putting other elements into another crystal's structure, and relaxing or resizing it with learned potentials"}, "ground_state": {"method": "r²SCAN", "program": "dft", "energy_above_hull_meV_per_atom": 0, "band_gap_eV": 1.61, "magnetic_order": "antiferromagnetic"}, "notes_on_the_results": {"notes": ["The remaining notes are on the crystal's structure and ground state.", "The ground state leaves out spin–orbit coupling, which is strong on Ru, and can change or remove the moments, and with them the order and any gap."]}, "run_times": {"this_property": ["HSE06 single point with band energies (22 atoms, 3×3×3 k-mesh, bands at 3 k-points, spin-polarised): 2.0 min on 16 vCPUs (Intel Xeon)."]}}